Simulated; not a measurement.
{"formula": "LaCuIn4", "space_group": "Cmcm", "property": "Bader charges", "method": {"name": "r²SCAN, with Bader's analysis of the density", "program": "our DFT code", "known_error": "In our tests on over 100 crystals, our DFT code's and VASP's mean charges of an element differed by 0.01 e in the median, and by about 0.3 e at most, in perchlorates, where our DFT code's match a calculation with all the electrons."}, "notes": ["Sites are numbered by element in the order of the structure's list, and are given only where an element's atoms differ by 0.05 e or more.", "A Bader charge is not an oxidation state: in a salt it's usually smaller, and in an alloy it also counts how the atoms share the space.", "Our own script averages the atoms' charges, and gives any maximum of the density on a bond between two like atoms of a non-metal or metalloid to those atoms.", "Electrons between the atoms, as in an electride, count as an atom's unless the density has a maximum there."], "structure": {"cell": {"a": 4.5, "b": 17.284, "c": 7.329}, "sites": [["La", "4c", 0, 0.3868, 0.25], ["Cu", "4c", 0, 0.7282, 0.25], ["In", "4a", 0, 0, 0], ["In", "4c", 0, 0.5768, 0.25], ["In", "8f", 0, 0.1869, 0.0485]], "relaxed_in": "r²SCAN", "starting_structure": "a calculated one from the Alexandria database"}, "values": {"mean_charges_e": {"La": 1.36, "Cu": -0.5, "In": -0.22}, "charges_of_unlike_sites_e": {"In1": -0.34, "In2": -0.21, "In3": -0.15}, "mean_basin_volumes_Å3": {"La": 24.6, "Cu": 16.9, "In": 25.2}}, "ground_state": {"method": "r²SCAN", "program": "our DFT code", "energy_above_hull_meV_per_atom": 1, "magnetic_order": "none"}, "run_times": {"this_property": ["Our DFT code, r²SCAN single point with Bader charges (12 atoms, 360 k-points): 21 s on 16 vCPUs (AMD EPYC)."]}}